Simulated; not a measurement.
{"formula": "Nb3AlC2", "space_group": "P6_3/mmc", "property": "pair of antisites", "of": {"defect": "Al and Nb on each other's sites", "charge": 0}, "method": {"name": "r²SCAN supercell, relaxed in a fixed cell", "program": "dft", "known_error": "It wasn't checked against measurement; in our tests larger cells changed it by up to 0.52 eV, and may change it by more where the two atoms aren't neighbours or leave their sites."}, "notes": ["Two nearby atoms of unlike elements, from among Al and Nb, were exchanged in a supercell of 108 atoms that repeats every 9.3 Å, and all atoms were relaxed in the fixed cell.", "An element's sites are numbered in the order in which the structure lists them."], "structure": {"cell": {"a": 3.113, "c": 19.222}, "sites": [["Nb", "2a", 0, 0, 0], ["Nb", "4f", "1/3", "2/3", 0.1335], ["Al", "2b", 0, 0, 0.25], ["C", "4f", "1/3", "2/3", 0.5688]], "relaxed_in": "r²SCAN", "starting_structure": "a calculated one from the Materials Project"}, "values": {"energy_to_exchange_two_nearby_atoms_eV": 3.25}, "ground_state": {"method": "r²SCAN", "program": "dft", "energy_above_hull_meV_per_atom": 0, "magnetic_order": "none"}, "notes_on_the_results": {"notes": ["The cheapest pair is Al–Nb2 (2.87 Å), whose exchange takes 3.25 eV.", "The mean distance to the atoms that were nearest to each site goes from 2.99 to 2.98 Å with Nb on Al's site (5 Nb and 7 Al, which end at 2.85 to 3.17 Å) and from 2.18 to 2.14 Å with Al on Nb2's site (3 C).", "A learned potential (PET-OMat) gave DFT its first guesses, and found no other low minimum by pushing the atoms around this pair, leaving aside any in which it goes back. Also relaxed: Al–Nb1 (4.81 Å), 0.65 eV higher. That comparison is only on the relaxation's coarser k-points."]}, "run_times": {"this_property": ["The learned potential PET-OMat, relaxations of a supercell with an antisite pair (108 atoms, 2 defect positions): 47 s on 16 vCPUs (AMD EPYC).", "r²SCAN relaxation in a fixed cell, 3 runs (108 atoms, 18 k-points): from 43 s (5 steps) to 2.8 min (7 steps) on 16 vCPUs, summing to 5.0 min.", "r²SCAN single point, 2 runs (108 atoms): 1.7 min (18 k-points, spin-polarised) and 4.0 min (108 k-points) on 16 vCPUs (AMD EPYC).", "r²SCAN single point, 2 runs (108 atoms, 18 k-points, spin-polarised): 7 s each on one H100 GPU.", "r²SCAN single point, 3 runs: from 13 s (12 atoms, 972 k-points) to 8.9 min (108 atoms, 18 k-points, spin-polarised) on 4 vCPUs, summing to 9.4 min.", "Together these used 3.7 vCPU-hours and 15 s of an H100.", "Its runs, timed or not, include those on the perfect crystal."]}}